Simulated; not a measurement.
{"formula": "ZnO2", "space_group": "Pa-3", "property": "doping limits", "method": {"name": "r²SCAN supercells of the charged native defects, at one k-point, corrected for their size, and set against HSE06's band edges", "program": "VASP 6.6.1, with our DFT code for the band edges and the permittivity, and pydefect 0.10.1 for the correction", "known_error": "Where two crystals' limits differed by 0.75 eV or more, the one with the lower value had reached the higher measured carrier density in 26 of 26 p-type pairs, mostly against three oxides, and 36 of 47 n-type ones, and in wide gaps the limits can be too hopeful by 0.7 eV or more."}, "notes": ["A limit is the Fermi level at which the first of these native defects costs nothing, and says nothing of whether a dopant dissolves or is shallow.", "The remaining notes are on the crystal's structure and ground state.", "The gap in r²SCAN is typically 20 to 30% too narrow, by our tests."], "caution": "Some of these results are doubtful; see the notes after them.", "structure": {"cell": {"a": 4.873}, "sites": [["Zn", "4a", 0, 0, 0], ["O", "8c", 0.4122, 0.4122, 0.4122]], "relaxed_in": "r²SCAN", "starting_structure": "a calculated one from the Materials Project"}, "values": {"host_band_gap_eV": 4.47, "p_type_limit_above_valence_band_eV": -0.59, "n_type_limit_below_conduction_band_eV": 2.55, "growth_for_these_limits": "the only one that competing phases leave"}, "ground_state": {"method": "r²SCAN", "program": "our DFT code", "energy_above_hull_meV_per_atom": 213, "magnetic_order": "none"}, "notes_on_the_results": {"notes": ["The limits are from vacancies of Zn and O; the vacancy of a whole O₂ group; interstitial Zn and O; the antisites Zn on O and O on Zn. Net charges are in brackets, with any spin. The elements' usual charges are no guide here, so each is taken with its electrons paired at growing charges of both signs, up to one that is too great for it, and beyond 4 only as far as its ions' full charges lead. Unpaired electrons are tried where one of those states has a level for them. A listed state needn't be the defect's stable one anywhere in the gap, and at a high charge may include carriers that the host traps beside it. A defect that rebuilds its bonds in a way that wasn't calculated may cost less, which would make a limit too hopeful. No group was calculated as an interstitial. The supercell has 96 atoms, and its images lie 9.7 Å apart. There, at one mean-value k-point, away from Γ, VASP relaxed 83 defect structures with PBEsol, and then, with r²SCAN, each defect's best at each charge that it held. A relaxation stops, often at its first step in the second functional, once it is predicted to gain under 4 meV more in the first or 8 meV in the second, and that gain is counted. One that runs out of steps may have up to 50 meV left. The size correction (after Kumagai and Oba) uses a static permittivity of 9.9.", "Aligned by the mean electrostatic potential, HSE06's valence-band top lies 0.97 eV below r²SCAN's, and its conduction-band bottom 0.65 eV above r²SCAN's, whose gap is 2.86 eV with the supercell's settings. The chemical potentials are bounded by the crystal's competing phases, calculated in our DFT code with r²SCAN at 0 K, and by O₂ at 1000 K and 1 bar, with free energies from CODATA and the NIST-JANAF tables. Any lower form of its own formula is ignored. These energies put the crystal 204 meV per atom above its competing phases of other formulas, so it is taken as level with them, which narrows the chemical potentials' range or fixes them. No growth is in equilibrium with so unstable a crystal. Its own atoms' chemical potentials are on average 0.20 eV higher than those that are used, and one element's may be many times that, which could shift a limit either way.", "p-type limit: −0.59 eV, counted from the valence-band top into the gap, and so inside the band. Only with the Fermi level there would the O₂ vacancy (2+) cost nothing. In a gap this wide, the error in that edge leaves it open whether p-type doping is hindered. This is with chemical potentials, counted from the elements at 0 K, of −3.27 eV for Zn and 0.00 eV for O, in equilibrium with solid ZnO from the Materials Project. By these energies the crystal can't form from O₂ at 1000 K and 1 bar (−1.10 eV for O).", "In that growth, with the Fermi level at the valence-band top, the formation energies, in the order in which the donors would pin it, are 1.19 eV for the O₂ vacancy (2+), 2.88 eV for Zn on O (2+), 3.73 eV for O on Zn (2+), 3.92 eV for interstitial Zn (2+), 4.21 eV for the Zn vacancy (2+), 3.00 eV for the O₂ vacancy (+, spin 1/2), 3.65 eV for the Zn vacancy (+, spin 1/2), 4.41 eV for interstitial Zn (+, spin 1/2), 4.77 eV for Zn on O (+, spin 1/2) and 5.13 eV for O on Zn (+, spin 1/2). Where a defect costs more at a greater charge, by these energies it never takes that charge with the Fermi level in the gap. Around the O₂ vacancy (2+), its 6 nearest Zn (at first 2.44 Å away) move about 0.15 Å outwards, and its 6 nearest O (at first 2.87 Å away) move about 0.05 Å inwards, counted from where the group's middle was.", "n-type limit: 2.55 eV, counted from the conduction-band bottom into the gap. With the Fermi level there, the Zn vacancy (2−) costs nothing. This is in the same growth.", "In that growth, with the Fermi level at the conduction-band bottom, the formation energies, in the order in which the acceptors would pin it, are −5.11 eV for the Zn vacancy (2−), −7.48 eV for the Zn vacancy (3−, spin 1/2), −9.44 eV for the Zn vacancy (4−), −9.20 eV for the O₂ vacancy (4−), −6.59 eV for the O vacancy (3−, spin 1/2), −6.56 eV for the O₂ vacancy (3−, spin 1/2), −4.37 eV for the O vacancy (2−, spin 1), −8.53 eV for the O vacancy (4−, spin 1), −10.07 eV for the O vacancy (5−, spin 1/2), −4.02 eV for the O₂ vacancy (2−), −5.85 eV for O on Zn (3−, spin 3/2), −7.29 eV for O on Zn (4−), −3.56 eV for O on Zn (2−, spin 1), −8.82 eV for O on Zn (5−, spin 1/2), −6.73 eV for Zn on O (4−), −8.08 eV for interstitial O (5−, spin 1/2), −4.82 eV for interstitial O (3−, spin 3/2), −6.37 eV for interstitial O (4−, spin 1), −5.37 eV for interstitial Zn (4−), −2.57 eV for interstitial O (2−), −3.39 eV for interstitial Zn (3−, spin 1/2), −1.02 eV for the Zn vacancy (−, spin 1/2), −1.37 eV for interstitial Zn (2−), −0.65 eV for O on Zn (−, spin 1/2), −1.28 eV for Zn on O (2−), −0.28 eV for interstitial O (−, spin 1/2) and 1.26 eV for interstitial Zn (−, spin 1/2). For a lower form of interstitial Zn (4−) there is only a rough estimate from PBEsol, by which it would pin the Fermi level later. Around the Zn vacancy (2−), its 6 nearest O (at first 2.10 Å away) move about 0.1 Å outwards.", "HSE06 often falls short in a gap this wide. DD-RSH-CAM, a hybrid whose exact exchange follows the crystal's screening in r²SCAN, puts the band edges 6.4 eV apart, by our DFT code and without spin–orbit coupling. In oxides that is often 0.5 eV or more too wide. With its edges in place of HSE06's, the same defects would give a p-type limit of 0.75 eV and an n-type limit of 3.14 eV. In our tests on four oxides and nitrides, published n-type limits lay within about 0.2 eV of DD-RSH-CAM's, and three p-type ones between the two hybrids'.", "The Zn vacancy (4+), the Zn vacancy (3+), the O vacancy (2+), the O vacancy (+), the O₂ vacancy (4+), the O₂ vacancy (3+), interstitial Zn (4+), interstitial Zn (3+), interstitial O (2+), interstitial O (+), Zn on O (4+), Zn on O (3+), O on Zn (4+), O on Zn (3+), the O₂ vacancy (−) and Zn on O (3−) are left out, since each doesn't hold that charge here, and takes electrons from the valence band or from distant atoms. Whether a defect holds a charge was tested only in PBEsol or r²SCAN, so a state that is left out might be held with the Fermi level between r²SCAN's band edge and HSE06's. The p-type limit lies beyond r²SCAN's own band edge, so such a state could pin the Fermi level sooner. A hole or an electron in a wide orbital that is made of a band's own states is taken to move with that band's edge from r²SCAN to HSE06. The formation energies above include that change, which is 3.87 eV for the Zn vacancy (2+), 2.90 eV for the Zn vacancy (+, spin 1/2), 1.93 eV for O on Zn (+, spin 1/2) and 0.97 eV for the Zn vacancy (−, spin 1/2).", "The remaining notes are on the crystal's structure and ground state.", "Learned potentials relaxed some other structures of this formula and put them higher, and DFT didn't calculate them, so one may still be lower."]}, "run_times": {"this_property": ["Our DFT code, r²SCAN single point (12 atoms, 5×5×5 k-mesh): 4 s on 4 vCPUs (AMD EPYC).", "Our DFT code, HSE06 single point with band energies, 2 runs (12 atoms, 5×5×5 k-mesh): 24 s (bands at 1 k-point) and 27 s (bands at 2 k-points) on 16 vCPUs.", "Our DFT code, r²SCAN single point with band energies (12 atoms, 250 k-points, bands at 4 k-points): 5 s on 4 vCPUs (AMD EPYC).", "Our DFT code, r²SCAN DFPT Γ-point phonons, permittivity and Born charges with their ground state (12 atoms, 5×5×5 k-mesh, further k-points of its own for the field's response): 15 s on 16 vCPUs (AMD EPYC).", "pydefect, finite-size charge corrections, 127 runs: 2 to 4 s each on 4 vCPUs (AMD EPYC), summing to 6.0 min.", "Our DFT code, r²SCAN DFPT permittivity and Born charges with their ground state (12 atoms, 5×5×5 k-mesh, further k-points of its own for the field's response): 8 s on 4 vCPUs (AMD EPYC).", "Our DFT code, RPA@r²SCAN dielectric matrix at one q-point with its ground state (12 atoms, 4 k-points, 1,038 empty bands, 150 eV screening cutoff): 10 s on 16 vCPUs (AMD EPYC).", "Our DFT code, DD-RSH-CAM single point (12 atoms, 5×5×5 k-mesh): 16 s on 16 vCPUs (AMD EPYC).", "Our DFT code, DD-RSH-CAM's screened stand-in single point with band energies, 2 runs (12 atoms, 5×5×5 k-mesh): 24 s (bands at 1 k-point) and 31 s (bands at 2 k-points) on 16 vCPUs (AMD EPYC).", "Its runs, timed or not, include those on the perfect crystal, and any on an element, but not those behind its hull of competing phases."]}}